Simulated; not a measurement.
{"what": "The passage of one Sb atom through monolayer 1H-WSe₂ with a vacancy of one W and three of its Se neighbours (cut from the upper face).", "series": ["Metals through monolayer 1H-WSe₂ with a vacancy of one W and three of its Se neighbours (cut from the upper face) (the metal changes)", "Sb through openings in monolayer 1H-WSe₂ (the opening changes)"], "method": "Plane-wave PAW DFT in our DFT code, with a smooth cutoff about 450 eV, Gaussian smearing of 0.01 eV, a dipole correction and a search for lower electronic states at each minimum and top. Structures, and every value that names no other method, are from r²SCAN+rVV10 on Γ alone, at its own lattice constant. The values of HSE06+rVV10, rev-vdW-DF2, RPBE are single points at those structures, and not their own minima or saddles. HSE06's rVV10 has our DFT code's own fitted damping. RPBE has no dispersion. Each value under energies includes the change that r²SCAN+rVV10 gave on a Γ-centred 3×3 k-mesh. The periodic cell is neutral, with one guest, and the sheet free-standing, with no substrate, metal film or field. Energies are static, with no zero-point or thermal terms, and with collinear spin and no spin–orbit coupling.", "search": "The learned potential PET-MAD-S 1.6 proposed the structures: it dropped the atom on up to ten spots of each face (or of one, where they're alike) and put it at 16 random places in the sheet, all within 2.5 Å of the defect's middle, and relaxed 13 ways through, of which 1 had its minima relaxed in DFT. The minima and tops given here were then relaxed in r²SCAN+rVV10, with every atom free and the cell fixed, the tops by a climbing elastic band. The atom was also dropped into the widest channel in r²SCAN+rVV10 itself. The path is the lowest over all those hops, which may be joined through copies by symmetry. Hops that looked far lower than the highest weren't climbed. No path was tried on which the atom stays behind in place of one of the sheet's, so a lower route may exist. The landings and the path were chosen on the coarser k-mesh. In choosing the deepest minimum, one more within 0.15 eV of the lowest was also compared on the finer one.", "lab_check": "The barriers are unchecked, as we found no measured one for a metal's passage through a known opening. Against related measurements, mostly on supported sheets or bulk crystals, r²SCAN+rVV10 missed two of our marks. Taking a top under the free atom's energy plus 0.3 eV as passable, it gave 4 of 5 reported outcomes (3 of them inferred with DFT's help), but not the only one that was blocked, Au at bilayer silica. For K on graphene it gave a binding 46% (0.46 eV) stronger, and a height just over 7% lower, than those on graphite, against marks of 25% and 7%. It met our marks on 6 bond lengths in graphene's holes (1.2% off on average; 4 are EXAFS fits of N-doped carbon powders) and on adatoms' sites and magnetism (5 of 6 right, but not Co's site).", "known_errors": "The search can miss a lower path or minimum. A second one, with other random starts and twice the effort, moved 5 of 58 random cases' barriers by over 0.1 eV: one down by 0.4 eV (53%), and four up by 8 to 14%. Another learned potential led DFT to a barrier over 0.1 eV lower in 2 of 27 (by 4 to 5%), and to such a deeper minimum in 1 of 28 (by 7% of its binding). Cells about twice as large moved 10 barriers by 0.05 eV on average (1.5% of their mean, but 45% of the smallest), and their binding energies by up to 7%, though the cases that depend most on the k-mesh weren't among them. In 4 cases VASP, on the same structures, differed by up to 0.02 eV in the barrier (at most 8%) and up to 0.13 eV in the binding energy (29% of that one).", "definitions": "A minimum counts if the guest has pulled none of the sheet's atoms from its place and lies within 3.3 Å of the defect's axis, or else only where no other was found. A landing is the lowest such one that an atom dropped from that side relaxed into, which can lie within the sheet, or at which the proposed paths stopped at over 2.2 Å from the middle on that side, if the way from there has the same top. A barrier is the path's top over that landing, so it leaves out the energy to get away again afterwards. The binding energy is the free atom's and the empty sheet's, less that of the deepest minimum that counts, which needn't lie on the path. A height is over the sheet's middle plane, as that lies about the atom. The solid metal is rhombohedral Sb.", "empty_sheet": {"cell": "W26Se51", "unstrained_lattice_constant_A": 3.299, "faces_are_alike": false, "widest_straight_channel_radius_to_the_nuclei_A": 1.76, "cell_moment_muB": {"r²SCAN+rVV10": 0.0, "HSE06+rVV10": 0.0, "rev-vdW-DF2": 0.0, "RPBE": 0.0}, "highest_filled_and_lowest_empty_level_from_the_upper_vacuum_eV": {"r²SCAN+rVV10": [-5.17, -4.31], "HSE06+rVV10": [-5.39, -4.2]}, "about": "This is the lowest form that was found from starts near the plain cut. One whose atoms have hopped to other sites could be lower.", "largest_move_as_the_opening_relaxed_A": 2.64, "rebuilt": "Its lowest form that was found, which is used here, has moved one Se from a height of -1.7 to 0.9 Å."}, "free_atom_moment_muB": {"r²SCAN+rVV10": 3.0, "HSE06+rVV10": 3.0, "rev-vdW-DF2": 3.0, "RPBE": 3.0}, "outcome": "In r²SCAN+rVV10 the opening holds the atom 2.5 eV more tightly than the perfect sheet does, so getting away costs more than passing.", "energies": {"barrier_from_above_eV": {"r²SCAN+rVV10": 1.2, "HSE06+rVV10": 1.27, "rev-vdW-DF2": 1.14, "RPBE": 1.01}, "barrier_from_below_eV": {"r²SCAN+rVV10": 1.1, "HSE06+rVV10": 1.12, "rev-vdW-DF2": 1.08, "RPBE": 0.98}, "binding_energy_eV": {"r²SCAN+rVV10": 2.72, "HSE06+rVV10": 3.18, "rev-vdW-DF2": 2.85, "RPBE": 1.88}, "top_over_the_free_atom_eV": {"r²SCAN+rVV10": -1.52, "HSE06+rVV10": -1.91, "rev-vdW-DF2": -1.71, "RPBE": -0.87}, "deepest_minimum_over_the_solid_metal_eV": {"r²SCAN+rVV10": 0.07}, "top_over_the_solid_metal_eV": {"r²SCAN+rVV10": 1.27}, "deepest_minimum_over_an_adatom_on_the_perfect_sheet_eV": {"r²SCAN+rVV10": -2.47, "HSE06+rVV10": -2.87, "rev-vdW-DF2": -2.56, "RPBE": -1.96}, "top_over_an_adatom_on_the_perfect_sheet_eV": {"r²SCAN+rVV10": -1.27, "HSE06+rVV10": -1.61, "rev-vdW-DF2": -1.42, "RPBE": -0.95}}, "agreement": {"barrier_from_above": "The 4 functionals span 0.26 eV (22% of r²SCAN+rVV10's value), and agree on the sign.", "binding_energy": "The 4 functionals span 1.30 eV (48% of r²SCAN+rVV10's value), and agree on the sign.", "top_over_the_free_atom": "The 4 functionals span 1.04 eV (68% of r²SCAN+rVV10's value), and agree on the sign."}, "rates": {"about": "log₁₀ of the passages a second of an atom at the upper landing, by Arrhenius's law with an assumed, and not calculated, attempt frequency of 10¹³ per second. It leaves out getting away on the far side, and the atom's leaving by easier ways.", "at_100_C": {"r²SCAN+rVV10": -3.2, "HSE06+rVV10": -4.2, "rev-vdW-DF2": -2.4, "RPBE": -0.6, "spread_in_decades": 3.5}, "at_400_C": {"r²SCAN+rVV10": 4.0, "HSE06+rVV10": 3.5, "rev-vdW-DF2": 4.5, "RPBE": 5.4, "spread_in_decades": 1.9}}, "landing_from_above": {"height_A": 1.73, "nearest_neighbours_A": {"W": [2.73, 2.79]}, "guest_hirshfeld_moment_muB": 0.03, "guest_bader_charge_e": 0.19, "largest_move_of_a_sheet_atom_A": 0.26, "cell_moment_muB": {"r²SCAN+rVV10": 1.0, "HSE06+rVV10": 1.0, "rev-vdW-DF2": 1.0, "RPBE": 1.0}, "highest_filled_and_lowest_empty_level_from_the_upper_vacuum_eV": {"r²SCAN+rVV10": [-4.97, -4.58], "HSE06+rVV10": [-5.23, -4.48]}}, "landing_from_below": {"height_A": -2.08, "nearest_neighbours_A": {"W": [2.74, 2.74]}, "guest_hirshfeld_moment_muB": 0.09, "guest_bader_charge_e": 0.28, "largest_move_of_a_sheet_atom_A": 0.33, "cell_moment_muB": {"r²SCAN+rVV10": 1.0, "HSE06+rVV10": 1.0, "rev-vdW-DF2": 1.0, "RPBE": 1.0}, "highest_filled_and_lowest_empty_level_from_the_upper_vacuum_eV": {"r²SCAN+rVV10": [-4.99, -4.69], "HSE06+rVV10": [-5.23, -4.59]}}, "top_of_the_path": {"height_A": -1.14, "nearest_neighbours_A": {"W": [2.63, 3.09, 3.12], "Se": [2.66, 2.7, 2.75]}, "guest_hirshfeld_moment_muB": 0.06, "guest_bader_charge_e": 0.38, "largest_move_of_a_sheet_atom_A": 0.97, "cell_moment_muB": {"r²SCAN+rVV10": 1.0, "HSE06+rVV10": 1.0, "rev-vdW-DF2": 1.0, "RPBE": 1.0}, "highest_filled_and_lowest_empty_level_from_the_upper_vacuum_eV": {"r²SCAN+rVV10": [-5.15, -4.73], "HSE06+rVV10": [-5.37, -4.62]}, "energy_of_bending_the_sheet_alone_eV": 1.9}, "path": {"about": "From above to below, in r²SCAN+rVV10, without the finer mesh. Energies count from the landing from above, and the images' include the smearing's entropy.", "steps": [{"minimum_eV": 0.0, "height_A": 1.73, "nearest_neighbours_A": {"W": [2.73, 2.79]}}, {"hop": "climbed", "top_eV": 0.77, "images_height_A": [1.73, 1.37, 0.98, 0.53, 0.14, 0.09, 0.28], "images_eV": [0.0, 0.24, 0.46, 0.77, 0.72, 0.66, 0.55], "images_cell_moment_muB": [1.0, 1.0, 1.0, 1.0, 1.0, 1.0, 1.0]}, {"minimum_eV": 0.55, "height_A": 0.28, "nearest_neighbours_A": {"Se": [2.59], "W": [2.89, 2.99, 3.09]}}, {"hop": "climbed", "top_eV": 1.24, "images_height_A": [0.28, 0.05, -0.41, -1.14, -1.64, -2.08], "images_eV": [0.55, 0.67, 0.88, 1.24, 0.49, 0.11], "images_cell_moment_muB": [1.0, 1.0, 1.0, 1.0, 1.0, 1.0]}, {"minimum_eV": 0.11, "height_A": -2.08, "nearest_neighbours_A": {"W": [2.74, 2.74]}}], "crosses_this_far_from_the_axis_A": 0.6}, "structures": {"about": "Cartesian positions in Å, from r²SCAN+rVV10, of the guest and of 24 of the sheet's atoms about its way.", "cell": [[14.846, 8.572, 0.0], [-14.846, 8.572, 0.0], [0.0, 0.0, 17.0]], "empty": ["W 4.91 -2.83 0.01", "W 3.30 0.01 -0.01", "Se 4.90 -0.91 1.67", "Se 4.91 -0.97 -1.68", "Se -3.05 1.76 1.53", "Se -3.29 1.90 -1.81", "Se 1.18 -0.68 0.91", "W -1.62 2.91 -0.21", "Se 0.07 1.68 -1.38", "W 1.68 2.93 -0.11", "Se 3.20 1.92 1.63", "Se 3.30 1.84 -1.72", "W 0.00 -5.69 -0.03", "W -1.69 -2.92 -0.11", "Se -0.06 -3.73 1.63", "Se 0.05 -3.77 -1.72", "W 1.64 -2.86 -0.01", "Se 3.24 -3.79 1.67", "Se 3.29 -3.77 -1.68", "Se -3.30 -3.78 1.62", "Se -3.30 -3.86 -1.76", "Se -4.87 -0.95 1.58", "W -3.34 -0.05 -0.21", "Se -1.42 -0.90 -1.38"], "landing_from_above": ["Sb -1.52 -0.88 1.78", "W 4.90 -2.84 -0.02", "W 3.29 0.03 -0.01", "Se 4.89 -0.92 1.65", "Se 4.89 -0.95 -1.69", "Se -3.21 1.96 1.59", "Se -3.28 1.93 -1.74", "Se 1.17 -0.77 0.85", "W -1.63 2.95 -0.12", "Se 0.03 1.58 -1.18", "W 1.68 2.93 -0.10", "Se 3.19 1.92 1.65", "Se 3.28 1.86 -1.72", "W 0.02 -5.73 -0.07", "W -1.63 -2.97 -0.07", "Se 0.01 -3.85 1.62", "Se 0.06 -3.81 -1.74", "W 1.68 -2.95 -0.02", "Se 3.28 -3.83 1.66", "Se 3.32 -3.80 -1.73", "Se -3.28 -3.81 1.65", "Se -3.32 -3.84 -1.72", "Se -4.90 -0.94 1.64", "W -3.31 0.05 -0.07", "Se -1.58 -1.00 -1.57"], "landing_from_below": ["Sb 1.64 -0.94 -1.99", "W 4.92 -2.84 -0.03", "W 3.34 0.08 -0.09", "Se 4.89 -0.94 1.63", "Se 4.96 -0.95 -1.73", "Se -3.05 1.75 1.52", "Se -3.29 1.89 -1.80", "Se 1.36 -0.78 1.17", "W -1.61 2.91 -0.20", "Se 0.09 1.70 -1.42", "W 1.68 2.97 -0.14", "Se 3.18 1.95 1.61", "Se 3.35 1.95 -1.75", "W -0.02 -5.71 -0.02", "W -1.75 -2.93 -0.15", "Se -0.10 -3.72 1.60", "Se -0.02 -3.87 -1.75", "W 1.61 -2.92 -0.09", "Se 3.26 -3.77 1.63", "Se 3.31 -3.82 -1.73", "Se -3.31 -3.77 1.61", "Se -3.34 -3.88 -1.77", "Se -4.86 -0.96 1.58", "W -3.33 -0.07 -0.21", "Se -1.46 -0.94 -1.48"], "top_of_the_path": ["Sb 0.54 -0.81 -1.04", "W 4.89 -2.84 0.04", "W 3.31 0.10 0.07", "Se 4.92 -0.92 1.70", "Se 4.87 -0.94 -1.62", "Se -3.07 1.66 1.44", "Se -3.28 1.92 -1.81", "Se 1.44 -0.78 1.46", "W -1.62 2.95 -0.15", "Se 0.05 1.86 -1.48", "W 1.73 2.96 -0.04", "Se 3.25 1.97 1.71", "Se 3.29 1.87 -1.70", "W -0.02 -5.73 -0.04", "W -1.72 -2.77 -0.28", "Se -0.16 -3.70 1.56", "Se 0.02 -3.89 -1.78", "W 1.63 -2.98 -0.02", "Se 3.26 -3.79 1.73", "Se 3.31 -3.81 -1.67", "Se -3.26 -3.69 1.49", "Se -3.32 -3.89 -1.84", "Se -4.80 -0.99 1.49", "W -3.26 -0.16 -0.33", "Se -1.87 -1.06 -2.23"]}, "run_times": ["relaxation with r²SCAN+rVV10 in our DFT code (3 atoms): 8 s on 8 vCPUs (AMD EPYC).", "starting structures, relaxed by the learned potential PET-MAD-S 1.6 (77 atoms): 71 s on 4 vCPUs (AMD EPYC).", "r²SCAN+rVV10 relaxations in our DFT code, with searches for lower electronic states, 32 runs (77 to 78 atoms): 154 to 913 s each on 16 vCPUs (AMD EPYC, Intel Xeon).", "a search for resting places and paths, by the learned potential PET-MAD-S 1.6 (78 atoms): 823 s on 8 vCPUs (Intel Xeon).", "r²SCAN+rVV10 climbing elastic band in our DFT code, with a search for lower electronic states at its top, 2 runs (78 atoms): 2,492 to 6,216 s each on 16 vCPUs (AMD EPYC, Intel Xeon).", "single points in our DFT code, with searches for lower electronic states, by r²SCAN+rVV10, rev-vdW-DF2, RPBE, 6 runs (1 to 78 atoms): 48 to 2,118 s each on 16 vCPUs (AMD EPYC, AMD EPYC 9755, Intel Xeon).", "HSE06+rVV10 single point in our DFT code, started from r²SCAN+rVV10's, with searches for lower electronic states, 3 runs (78 atoms): 68 to 78 s each on one H100.", "single points in our DFT code, with searches for lower electronic states, by r²SCAN+rVV10 (77 atoms): 1,117 s on 16 vCPUs (Intel Xeon).", "HSE06+rVV10 single point in our DFT code, started from r²SCAN+rVV10's, with searches for lower electronic states, 2 runs (1 to 77 atoms): 15 to 62 s each on one H200.", "r²SCAN+rVV10 relaxation of the solid metal in our DFT code (2 atoms): 16 s on 8 vCPUs (AMD EPYC)."]}